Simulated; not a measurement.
{"formula": "Ba2ZnTeS5", "space_group": "Cmc2_1", "property": "refractive index and optical absorption", "method": {"name": "r²SCAN+rVV10 by independent particles, moved to HSE06's gap, without excitons, local fields, phonons or spin–orbit coupling", "program": "dft", "known_error": "In our tests on 54 crystals with direct gaps over 1.2 eV, it missed the refractive index measured below the gap by 3% on average, while Abbe numbers were about a quarter too high, and absorption near the edge was often only half the measured."}, "notes": ["If p, d or f levels of Te form a band edge, spin–orbit coupling mixes them, which can brighten a weak or forbidden transition, though not one that parity forbids, and can shrink the spread between polarisations.", "The onsets share the error of HSE06's gap. In our tests on 150 semiconductors to which it gave 1 to 4 eV, HSE06 missed the measured gap by 0.3 eV on average, and was up to about 1 eV too narrow in ionic ones.", "The remaining notes are on the crystal's structure and ground state.", "Without spin–orbit coupling, a narrow gap in r²SCAN+rVV10 of a compound of Sb, Te, Hg or Tl can be too wide as well as too narrow."], "caution": "Some of these results are doubtful; see the notes after them.", "structure": {"cell": {"a": 4.059, "b": 18.083, "c": 12.523}, "sites": [["Ba", "4a", 0, 0.1044, 0], ["Ba", "4a", 0, 0.1252, 0.385], ["Zn", "4a", 0, 0.4439, 0.2368], ["Te", "4a", 0, 0.2152, 0.6723], ["S", "4a", 0, 0.0553, 0.6419], ["S", "4a", 0, 0.2785, 0.0307], ["S", "4a", 0, 0.3057, 0.3146], ["S", "4a", 0, 0.3509, 0.6901], ["S", "4a", 0, 0.5002, 0.3986]], "relaxed_in": "r²SCAN+rVV10", "starting_structure": "a calculated one from the Alexandria database"}, "values": {"refractive_index_at_long_wavelengths": 2.81, "electronic_permittivity": 7.9, "refractive_index_at_589_nm": 3.23, "refractive_index_at_589_nm_by_polarisation": {"along a": 3.57, "along b": 3.02, "along c": 3.08}, "birefringence_at_long_wavelengths": 0.265, "birefringence_at_589_nm": 0.558, "abbe_number": null, "onset_of_direct_absorption_at_1_per_μm_eV": 1.79, "onset_above_band_gap_eV": 0.67, "onset_of_direct_absorption_at_10_per_μm_eV": 2.58, "direct_absorption_at_589_nm_per_μm": 2.8, "efficiency_of_an_ideal_solar_cell_0.5_μm_thick_by_direct_absorption_percent": 18.3}, "ground_state": {"method": "r²SCAN+rVV10", "program": "dft", "energy_above_hull_meV_per_atom": 54, "magnetic_order": "none"}, "notes_on_the_results": {"notes": ["Every transition is moved up by 0.49 eV, which makes the least direct gap 1.31 eV, as in HSE06. The band gap in HSE06 is 1.12 eV, and without phonons nothing is absorbed between the two.", "The transition across r²SCAN+rVV10's least direct gap, at Γ, is weak: its Kane energy 2|p|²/m is 0.03 eV, as a mean over polarisations (0.00 along a, 0.08 along b and 0.00 along c). The first transition at that point whose mean Kane energy is 1 eV or more lies 1.72 eV higher.", "Direct absorption that is under 1 per μm, but can still matter in a thick piece, begins at the least direct gap of 1.31 eV.", "Some polarisation reaches 1 per μm at 1.76 eV, and at 1.95 eV all of them do, a spread of 0.19 eV. By axis, it is first reached at 1.95 eV along a, 1.76 eV along b and 1.81 eV along c.", "Up to 8 eV, the mean ε₂, smoothed, has peaks of 12 at 3.6 eV, 9.0 at 4.4 eV and 7.1 at 7.3 eV.", "Light of 589 nm lies above the direct gap, so the index there is the real part of a complex one, which we haven't tested and which can change fast with the wavelength. The mean index rises by 0.4235 from 656 to 486 nm, for an Abbe number of 5.3, which doesn't count, since the crystal absorbs at or near those wavelengths.", "Sunlight (AM1.5G) offers 43.9 mA/cm² above the band gap of 1.12 eV, of which a film 500 nm thick on a mirror, with no reflection at its front, absorbs 24.5 by direct transitions. With only the radiative loss of a perfect absorber with that gap, a film's efficiency would be 18.3%.", "Spin–orbit coupling, which is left out, narrows the least direct gap by 0.06 eV, and may move the onsets by as much."]}, "run_times": {"this_property": ["HSE06 single point with band energies (18 atoms, 60 k-points, bands at 4 k-points): 63 s on 32 vCPUs (AMD EPYC).", "r²SCAN+rVV10 single point with independent-particle optics, 2 runs (18 atoms, 80 k-points): 39 s (1 k-point for the optics, 48 empty bands) and 5.1 min (104 empty bands) on 16 vCPUs (AMD EPYC).", "Together these used 2.1 vCPU-hours."]}}